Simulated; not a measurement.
{"title": "On bare MgO(100), Htfac hands one tfac to one Mg atom, while the rest of it bonds to an O atom", "sort": "barrier of a ligand's transfer to an oxide", "process": "A model of a step in thermal atomic layer etching. Materials and reagents are varied systematically, so this pair needn't be a known or workable etch.", "equation": "O* + Htfac → O–H* + tfac*", "notation": "A star marks what is bound to the surface. Each gas is the one written molecule, though some would condense or form dimers, as those of Al and Ga do strongly. tfac is trifluoroacetylacetonate.", "surface": "bare MgO(100). The reacting atom is one of the top Mg atoms, chosen for its low coordination. It starts with 5 O as neighbours. Only paths that hand the ligand to that atom were searched.", "series": [{"series": "On oxides, Htfac hands one tfac to a metal atom, while the rest of it bonds to an O atom", "what_changes": "the surface", "here": "bare MgO(100)"}, {"series": "On the (100) face of a rock-salt oxide, Htfac hands one tfac to a metal atom, while the rest of it bonds to an O atom", "what_changes": "the compound", "here": "MgO"}, {"series": "On bare MgO(100), HL hands one L to one Mg atom, while the rest of it bonds to an O atom", "what_changes": "the ligand L", "here": "tfac"}], "method": {"slab": "The slab was cut from the bulk crystal, with 3 planes, of which the lowest is held. Its back is bare and relaxed. For this record DFT relaxed all but the 32 held atoms of the slab's 96 (Mg₄₈O₄₈), in a periodic cell of 11.87 by 11.87 Å at 90° (1.41 nm²) that is 22.5 Å high.", "dft": "Plane-wave PAW DFT, with a cutoff of 570 eV (around which the plane waves fade out), the Γ point alone, Gaussian smearing of 0.02 eV and a dipole correction. Each gas is one molecule in a box, at the same cutoff. Structures were converged on r²SCAN+rVV10's own forces, to 0.03 eV/Å unless a doubt says otherwise, by our optimiser, in which a learned potential only chooses the next point. Each energy is then a single point with a search for lower electronic states, magnetic ones included. The values in HSE06-D3(BJ), rev-vdW-DF2, RPBE and ωB97M-V are such single points on r²SCAN+rVV10's structures, and not those methods' own minima or saddles. RPBE has no dispersion term, so can put a state that dispersion binds, as it does a large adsorbed molecule, far too high.", "search": "Paths were searched with the potential PET-MAD (PET-MAD-S 1.6, learned from r²SCAN without spin), with D3(BJ) added. From 16 choices of reacting atoms it relaxed 224 poses with the bonds half made, tried to climb from 32 of them to saddles, and drove the bonds from 20 other starts, and found 32 paths, repeats included. The choices were of these sorts: H goes to a bridging O of the same Mg atom; H goes to a bridging O that isn't bonded to that Mg atom. 3 of the lowest paths were then tried in DFT. The record gives one that runs downhill from the gas if there is one, and otherwise the lowest, preferring those without side reactions. A lower path, or another reaction altogether, may exist. Any barrier between the gas and the path's start wasn't searched for in DFT.", "warnings": "The optimiser's points go through the program's interface for dynamics, which can warn of a trajectory's energy whenever the search jumps to an unrelated structure. A real change of electronic state at a given structure shows against its single point, and is then listed as a doubt."}, "known_errors": ["This sort of step hasn't been checked against measurements on surfaces.", "A search with twice the effort and another seed led DFT to a highest saddle or a product over 0.1 eV lower in 8 of 28 repeated cases (by up to 1.19 eV), and to another sort of outcome in 3. On bare oxides alone, it found a lower one in 4 of 7. A finer k-mesh changed 14 cases' energies by 0.003 eV on average (0.4% of their mean size), and by at most 0.01.", "Molecules and crystals passed our check of the changes between like cases, against measured or tabulated enthalpies, which include the vibrations that these energies lack. r²SCAN+rVV10's mean errors, with their shares of the enthalpies' mean size, were 0.17 eV (5%) for 19 sublimations of halides, 0.10 eV (9%) for 13 gaseous dimers and adducts, 0.31 eV (33%) for 9 gas reactions that each exchange two to four F for Cl (half of it from InF₃ alone) and 0.33 eV (35%) for 4 reactions that form gaseous acetylacetonates. In the first two groups its values mostly lie above the enthalpies. On r²SCAN+rVV10's structures the four shares were 4, 8, 50 and 52% in HSE06-D3(BJ); 11, 10, 39 and 46% in rev-vdW-DF2; 43, 42, 41 and 53% in RPBE; 4, 5, 35 and 24% in ωB97M-V.", "Energies are electronic ones, extrapolated to no smearing, with no zero-point, thermal or entropy terms and no spin–orbit coupling. They hold for this slab and coverage, and the slab's size wasn't varied for this case."], "reacting_bonds": {"site_and_mechanism": "H goes to a bridging O of the same Mg atom", "bonds_to_form": ["O107–Mg74", "H97–O86"], "bonds_to_break": ["H97–O107"], "bonds_free_to_break_or_stay": ["O86–Mg74"]}, "outcome": "No barrier was found along this path. DFT followed it downhill to the reacted state. It starts 0.33 eV below the reactants apart, with the gas's nearest atom 3.6 Å from one of the surface's. The gas can also stay whole, as the adsorbed complex, and the barrier from that is unknown.", "values": [{"quantity": "barrier from the path's start to its end", "definition": "No saddle was found, in r²SCAN+rVV10. The other methods didn't test that.", "eV": {"r²SCAN+rVV10": 0.0}}, {"quantity": "adsorption energy", "definition": "The energy of the adsorbed complex less that of the reactants apart. It's negative where the gas binds, before it reacts. Only places near the reacting sites were searched.", "eV": {"r²SCAN+rVV10": -0.93, "HSE06-D3(BJ)": -1.0, "rev-vdW-DF2": -0.69, "RPBE": 0.32, "ωB97M-V": -0.96}, "agreement": "The slab's 4 methods with dispersion agree on the sign, and span 0.31 eV, or 33% of r²SCAN+rVV10's value. RPBE, without dispersion, has the opposite sign to r²SCAN+rVV10."}, {"quantity": "reaction energy", "definition": "The energy of the path's end less that of the reactants apart. It's negative where the step releases energy. The product is the minimum in which this path ends, and may not be the lowest.", "eV": {"r²SCAN+rVV10": -1.79, "HSE06-D3(BJ)": -1.82, "rev-vdW-DF2": -1.35, "RPBE": -0.06, "ωB97M-V": -1.81}, "agreement": "The slab's 4 methods with dispersion agree on the sign, and span 0.47 eV, or 26% of r²SCAN+rVV10's value. RPBE, without dispersion, has the same sign as r²SCAN+rVV10."}], "notes": ["DFT also converged a saddle of a proposed path, at -0.86 eV from the reactants apart, which isn't on the path that is given."], "states": {"about": "All of these are r²SCAN+rVV10's, unless a key names another method. An atom's number is its place in the cell, and a bonded neighbour is any atom within about 1.3 times the sum of the covalent radii, which at a saddle can be a mere contact. Energies count from the surface before the step, with any arriving gas far away. Stiff vibrations are the harmonic ones above 1300 cm⁻¹, of the atoms around the reacting bonds alone. A slab's gap and edges are those of the whole thin slab at its k-points, surface states and underside included, so they aren't the material's own. Where a molecule has no bound empty level, its LUMO is a state of its box. The dipole is the whole cell's, and is positive where its positive end is on top.", "in_order": [{"state": "the surface before the step", "is": "a minimum", "lengths_Å": {"O86–Mg74": 2.1}, "bonded_neighbours_Å": {"Mg74": "O58 2.08, O90 2.10, O89 2.10, O85 2.10, O86 2.10", "O86": "Mg75 2.10, Mg70 2.10, Mg71 2.10, Mg74 2.10, Mg38 2.12"}, "bader_charges_e": {"Mg74": 1.74, "O86": -1.74}, "gap_eV": {"r²SCAN+rVV10": 4.09, "HSE06-D3(BJ)": 4.89}, "band_edges_from_the_vacuum_eV": {"r²SCAN+rVV10": {"highest_filled": -5.45, "lowest_empty": -1.36}, "HSE06-D3(BJ)": {"highest_filled": -6.1, "lowest_empty": -1.22}}, "dipole_e_Å": 0.0}, {"state": "the arriving gas", "is": "a molecule of C₅H₅O₂F₃", "lengths_Å": {"H97–O107": 1.02}, "stiff_vibrations_per_cm": [1387, 1580, 2753], "bonded_neighbours_Å": {"H97": "O107 1.02", "O107": "H97 1.02, C105 1.31"}, "bader_charges_e": {"H97": 0.65, "O107": -1.19}, "homo_lumo_gap_eV": {"r²SCAN+rVV10": 3.8, "HSE06-D3(BJ)": 4.66}}, {"state": "the adsorbed complex", "is": "a minimum off the path, the lowest that was found with the gas whole, which may lie at another site", "energy_eV": -0.93, "lengths_Å": {"H97–O107": 1.01, "O98–Mg74": 2.3, "O107–Mg75": 2.37}, "stiff_vibrations_per_cm": [1354, 1457, 3008], "bonded_neighbours_Å": {"Mg74": "O85 2.09, O89 2.10, O86 2.12, O90 2.13, O58 2.14, O98 2.30", "Mg75": "O87 2.09, O59 2.10, O91 2.11, O86 2.11, O90 2.12, O107 2.37", "H97": "O107 1.01", "O98": "C99 1.24, Mg74 2.30", "O107": "H97 1.01, C105 1.32, Mg75 2.37"}, "bader_charges_e": {"Mg74": 1.75, "Mg75": 1.75, "H97": 0.65, "O98": -1.22, "O107": -1.23, "sum over the atoms from the gas": -0.1}, "gap_eV": {"r²SCAN+rVV10": 1.76, "HSE06-D3(BJ)": 2.81}, "dipole_e_Å": 0.35, "other_bonds_since_the_reactants": "Mg74–O98 and Mg75–O107 formed"}, {"state": "the path's start", "is": "no minimum, but the point from which DFT's free relaxation began, as the potential's search placed it", "energy_eV": -0.33, "lengths_Å": {"O107–Mg74": 4.2, "H97–O86": 3.66, "H97–O107": 1.01, "O86–Mg74": 2.09}}, {"state": "the path's end", "is": "a minimum", "energy_eV": -1.79, "lengths_Å": {"O107–Mg74": 2.23, "H97–O86": 0.99, "H97–O107": 1.71, "O86–Mg74": 2.23}, "stiff_vibrations_per_cm": [1542, 3290], "bonded_neighbours_Å": {"Mg74": "O89 2.02, O90 2.10, O85 2.12, O58 2.17, O86 2.23, O107 2.23", "O86": "H97 0.99, Mg38 2.16, Mg71 2.17, Mg75 2.19, Mg74 2.23, Mg70 2.24", "H97": "O86 0.99", "O107": "C105 1.26, Mg74 2.23"}, "bader_charges_e": {"Mg74": 1.75, "O86": -1.55, "H97": 0.62, "O107": -1.29, "sum over the atoms from the gas": -0.36}, "gap_eV": {"r²SCAN+rVV10": 3.15, "HSE06-D3(BJ)": 4.24}, "dipole_e_Å": -0.19, "other_bonds_since_the_reactants": "Mg66–F103, Mg67–F102 and Mg71–O98 formed"}]}, "structures": {"about": "Positions in Å of the reacting groups and the atoms that hold them, with the vacuum along +z. The minima and saddles are r²SCAN+rVV10's. The slab is periodic in its plane, so two bonded atoms may be printed a cell apart.", "the path's start": "Mg38 4.43 4.44 8.13; O58 5.91 2.96 8.12; Mg66 -0.02 2.96 10.21; Mg67 -0.02 5.93 10.22; Mg70 2.95 2.96 10.21; Mg71 2.95 5.92 10.23; Mg74 5.92 2.96 10.21; Mg75 5.92 5.93 10.20; O85 4.43 1.47 10.25; O86 4.43 4.44 10.25; O89 7.40 1.48 10.25; O90 7.40 4.44 10.25; H97 4.48 4.36 13.91; O98 3.08 5.10 13.72; C99 2.36 4.27 14.29; C100 0.85 4.57 14.40; F101 0.50 4.70 15.70; F102 0.51 5.69 13.77; F103 0.12 3.56 13.89; C104 2.81 3.07 14.88; C105 4.16 2.78 14.85; C106 4.76 1.57 15.48; O107 5.02 3.58 14.27; H108 2.12 2.39 15.35; H109 5.32 1.88 16.37; H110 4.00 0.85 15.77; H111 5.48 1.11 14.80", "the path's end": "Mg38 4.43 4.44 8.09; O58 5.91 2.97 8.15; Mg66 -0.04 2.96 10.22; Mg67 -0.03 5.92 10.23; Mg70 2.86 2.88 10.20; Mg71 2.89 6.00 10.34; Mg74 5.99 2.90 10.32; Mg75 5.99 6.01 10.17; O85 4.42 1.47 10.23; O86 4.43 4.48 10.25; O89 7.41 1.46 10.25; O90 7.39 4.46 10.23; H97 4.56 4.39 11.22; O98 3.09 5.42 12.40; C99 2.52 4.38 12.78; C100 1.02 4.50 13.15; F101 0.86 4.57 14.47; F102 0.45 5.61 12.63; F103 0.27 3.44 12.73; C104 3.05 3.10 13.01; C105 4.41 2.70 12.91; C106 4.78 1.36 13.50; O107 5.32 3.39 12.38; H108 2.36 2.36 13.42; H109 4.92 1.48 14.58; H110 4.00 0.62 13.35; H111 5.72 1.02 13.07"}, "run_times": ["search for a molecule's low forms with the learned potential OrbMol-v2 (15 atoms): 101 s on 8 vCPUs (AMD EPYC).", "search for the step's paths with the learned potential PET-MAD and D3(BJ) (111 atoms): 2,512 s on 16 vCPUs (AMD EPYC).", "r²SCAN+rVV10 relaxation, with the learned potential PET-MAD choosing the steps, 7 runs (96 to 111 atoms): 31 to 352 s each on 16 vCPUs (AMD EPYC, Intel Xeon).", "r²SCAN+rVV10 single point, with a search for lower electronic states, 9 runs (96 to 111 atoms): 44 to 138 s each on 16 vCPUs (AMD EPYC, Intel Xeon).", "r²SCAN+rVV10 relaxation of a molecule in the DFT code, with the learned potential PET-MAD choosing the steps (15 atoms): 207 s on 8 vCPUs (Intel Xeon).", "r²SCAN+rVV10 single point of a molecule in the DFT code, with a search for lower electronic states (15 atoms): 65 s on 8 vCPUs (AMD EPYC).", "r²SCAN+rVV10 search for saddles and their ends in the DFT code, with the learned potential PET-MAD choosing the steps (111 atoms): 1,813 s on 16 vCPUs (Intel Xeon).", "rev-vdW-DF2 single point of a molecule in the DFT code, with a search for lower electronic states (15 atoms): 43 s on 8 vCPUs (Intel Xeon).", "RPBE single point of a molecule in the DFT code, with a search for lower electronic states (15 atoms): 17 s on 8 vCPUs (AMD EPYC).", "HSE06-D3(BJ) single point of a molecule in the DFT code, with a search for lower electronic states, 2 runs (15 atoms): 9 to 19 s each on one H200.", "ωB97M-V single point of a molecule in the DFT code, with a search for lower electronic states, 2 runs (15 atoms): 18 to 22 s each on one H200.", "rev-vdW-DF2 single point, with a search for lower electronic states, 3 runs (96 to 111 atoms): 24 to 132 s each on 16 vCPUs (AMD EPYC, Intel Xeon).", "RPBE single point, with a search for lower electronic states, 3 runs (96 to 111 atoms): 19 to 48 s each on 16 vCPUs (AMD EPYC, Intel Xeon).", "HSE06-D3(BJ) single point, with a search for lower electronic states, 2 runs (96 to 111 atoms): 168 to 435 s each on 16 vCPUs (AMD EPYC, Intel Xeon).", "ωB97M-V single point, with a search for lower electronic states, 2 runs (96 to 111 atoms): 417 to 1,063 s each on 16 vCPUs (AMD EPYC).", "rev-vdW-DF2 single points on 2 structures in the DFT code, with a search for lower electronic states (111 atoms): 160 s on 16 vCPUs (Intel Xeon).", "RPBE single points on 2 structures in the DFT code, with a search for lower electronic states (111 atoms): 94 s on 16 vCPUs (Intel Xeon).", "HSE06-D3(BJ) single points on 2 structures in the DFT code, with a search for lower electronic states (111 atoms): 29 s on one H100.", "ωB97M-V single points on 2 structures in the DFT code, with a search for lower electronic states (111 atoms): 57 s on one H100.", "r²SCAN+rVV10 force constants by finite differences in the DFT code, 3 runs (96 to 111 atoms): 474 to 1,123 s each on 16 vCPUs (Intel Xeon).", "r²SCAN+rVV10 force constants by finite differences in the DFT code (15 atoms): 144 s on 8 vCPUs (Intel Xeon).", "search for low forms with the learned potential PET-MAD and D3(BJ), 4 runs (97 to 111 atoms): 1,711 to 2,891 s each on 16 vCPUs (AMD EPYC, Intel Xeon).", "search for low forms with the learned potential PET-MAD and D3(BJ) (96 atoms): 1,757 s on 32 vCPUs (AMD EPYC).", "HSE06-D3(BJ) single point, with a search for lower electronic states (96 atoms): 13 s on one H100.", "ωB97M-V single point, with a search for lower electronic states (96 atoms): 21 s on one H200.", "r²SCAN+rVV10 relaxation of a molecule in the DFT code, with the learned potential OrbMol-v2 choosing the steps (15 atoms): 47 s on 16 vCPUs (AMD EPYC).", "r²SCAN+rVV10 single point of a molecule in the DFT code, with a search for lower electronic states (15 atoms): 43 s on 16 vCPUs (AMD EPYC).", "rev-vdW-DF2 single point of a molecule in the DFT code, with a search for lower electronic states (15 atoms): 20 s on 16 vCPUs (AMD EPYC).", "RPBE single point of a molecule in the DFT code, with a search for lower electronic states (15 atoms): 10 s on 16 vCPUs (AMD EPYC)."]}